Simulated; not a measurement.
{"material": "A free film of tetragonal (P4₂/nmc) Hf0.5Zr0.5O2 with (001) faces, 8 layers of cations thick, at its crystal's own lattice, with 2 × (O replaced by 2 F) on each face of the cell", "series": ["A free film of tetragonal (P4₂/nmc) Hf0.5Zr0.5O2 with (001) faces, 8 layers of cations thick, at its crystal's own lattice, with both faces ended alike. What changes is the ending.", "A free film of tetragonal (P4₂/nmc) Hf0.5Zr0.5O2 with (001) faces, at its crystal's own lattice, with 2 × (O replaced by 2 F) on each face of the cell. What changes is the thickness.", "A free film of a compound in the phase tetragonal (P4₂/nmc) with (001) faces, 8 layers of cations thick, at its crystal's own lattice, with 2 × (O replaced by 2 F) on each face of the cell. What changes is the compound.", "A free film of Hf0.5Zr0.5O2 with faces that come from the fluorite cube's {100}, 8 layers of cations thick, at its crystal's own lattice, with 2 × (O replaced by 2 F) on each face of the cell. What changes is the phase and its face."], "method": "Plane-wave PAW DFT in VASP 6.6.1, with static nuclei and a 600 eV cutoff, on a neutral periodic film of Zr8Hf8O28F8 with 14 Å of vacuum and a dipole correction. It was cut from the crystal's r²SCAN+rVV10 structure (indexed on a cell of 3.580, 3.580 and 5.181 Å at 90.0°, 90.0° and 90.0°), with a face of 5.063 × 5.063 Å at 90.0°. Hf and Zr fill alternate planes, which cross the film. Energies are on a 2×2 k-mesh that is shifted off Γ. Levels are on a 2×2 one with Γ, which can miss a band's edge, and so are HSE06's energies, as differences from r²SCAN+rVV10's. One-shot HSE06 is HSE06's energy and levels on r²SCAN+rVV10's orbitals, without self-consistency. There is no vibrational energy, substrate or electrode. The learned potential PET-MAD, with an electrostatic term of ours, relaxed 519 arrangements of a face on 1 cut of the crystal, with the inside held, and then 54 whole films. It also relaxed 4 starts made from the forms that like films take at another thickness or strain, in a smaller cell or in a like compound, or from its own with Hf and Zr exchanged. This film comes from such a start. With steps from PET-MAD, r²SCAN+rVV10 relaxed 9 structures, and this is the lowest that keeps the phase. The others ended -0.54, -0.54, -0.54, -1.30, -1.30, -1.30, -1.31 and -1.31 eV from it. One that only DFT keeps may have little or no barrier against leaving its phase. No larger cell was searched, and no other phase unless this film or a like one fell into it. Every atom was free, with no symmetry. The other functionals' values are single points on that structure and on its crystal's. By our own marks, a film keeps its phase if at most a twentieth of its middle layers' bonds break, as few are new, and as vectors they lie within 0.3 Å of the crystal's on average, and keep 40% of the differences between their lengths. A bond that moves by over 1.2 Å counts as broken.", "known_errors": ["We have no measured energy for this sort of ending.", "The crystals' ionisation energies in HSE06, one-shot or self-consistent, against 9 from photoemission on oxides and GaN: 7% off on average (our mark is 10%), and 3 are too large in size; the changes between them are 71% off (mark 50%), and 24 of 27 go the right way. This missed our marks.", "A search with twice the effort, from another seed, found a lower form, by over 0.02 J/m², in 3 of 34 films with an ending or moved ions that keep their phase. The largest gain was 0.09 J/m², or 8% of their mean surface energy.", "The records give the forms so found, but a film with no such start may have missed as much.", "In PBEsol, Quantum ESPRESSO's energies for each area differ from VASP's by 1.1% on average, in 82 of our bare films.", "On average over the 306 of our bare Hf0.5Zr0.5O2 films that had both, one-shot HSE06 differs from self-consistent HSE06 by 0.2% in the energy for each area, +0.05 eV (+0.6%) in the ionisation energy and +0.13 eV (+2.4%) in the gap."], "doubts": ["Some of these results are doubtful; see the notes after them."], "thickness_at_the_crystal's_density_nm": 2.07, "r²SCAN+rVV10_phase": "Of the 80 bonds that its middle has as cut, it has broken 0, and it has made 0 new. As vectors they lie 0.07 Å from the crystal's, and have 85% of the differences between their lengths. The coordination there is 7.0. So it keeps its phase. It is only metastable, as another film that was found lies 1.31 eV a cell (82 meV per cation) lower in r²SCAN+rVV10, at the same lattice. Of the 80 bonds that that one's middle has as cut, it has broken 0, and it has made 0 new. As vectors they lie 0.33 Å from the crystal's, and have 5% of the differences between their lengths. The coordination there is 7.2. So it has left its phase, as it was cut. Of the compound's crystals that we calculated, each turned and strained to fit, the nearest to its middle is tetragonal (P4₂/nmc), with the atoms a root-mean-square 0.03 Å off, and the next is polar orthorhombic (Pca2₁), at 0.41 Å. So it may be the same phase turned or shifted.", "energies": {"about": "The film's energy over that of its crystal and the gases, for the area of its two faces, so it's their mean. The cell takes up 8 HF and gives off 4 H2O, as free molecules at 0 K.", "surface_energy_J_per_m2": {"r²SCAN+rVV10": -0.864, "r²SCAN": -1.005, "PBEsol": -0.764, "LDA": -0.975, "one-shot HSE06": -0.811, "HSE06": -0.816}, "the_compound's_usual_phase": "monoclinic (P2₁/c)", "the_film's_energy_over_that_phase's_crystal_and_the_gases_meV_per_cation": {"r²SCAN+rVV10": -78.3, "r²SCAN": -87.4, "PBEsol": -46.2, "LDA": -110.5, "one-shot HSE06": -36.6, "HSE06": -38.9}, "its_own_crystal's_part_of_that_meV_per_cation": {"r²SCAN+rVV10": 94.5, "r²SCAN": 113.7, "PBEsol": 106.7, "LDA": 84.5, "one-shot HSE06": 125.5, "HSE06": 124.3}, "coverage": "7.80 × (O replaced by 2 F) per nm²", "energy_of_the_change_from_the_bare_film_eV": {"for": "each (O replaced by 2 F)", "r²SCAN+rVV10": -2.055, "r²SCAN": -1.946, "PBEsol": -1.729, "LDA": -2.148, "one-shot HSE06": -1.688, "HSE06": -1.693, "methods_agree_on_the_sign": "yes"}}, "r²SCAN+rVV10_stress": {"about": "The film's stress beyond its crystal's, as the mean of its two faces. It's positive where a face would shrink, and x is along the cell's first axis.", "surface_stress_N_per_m": {"xx": -1.76, "yy": -1.84, "xy": -0.05}}, "levels_eV": {"the_top's_vacuum_over_the_bottom's": {"r²SCAN+rVV10": -0.04, "r²SCAN": -0.04, "PBEsol": -0.04, "LDA": -0.04, "HSE06": -0.04}, "about_the_edges": "Against the vacuum beside each face. The film's own edges are its last filled and first empty levels, wherever in the film they lie. The crystal's edges are those of the bulk, placed by the mean potential at the middle layers' cations, so they leave out surface states and confinement.", "the_film's_own_edges": {"r²SCAN+rVV10": {"top": {"ionisation_energy": 8.38, "electron_affinity": 3.93}, "bottom": {"ionisation_energy": 8.42, "electron_affinity": 3.97}, "gap": 4.45}, "one-shot HSE06": {"top": {"ionisation_energy": 9.18, "electron_affinity": 3.41}, "bottom": {"ionisation_energy": 9.22, "electron_affinity": 3.45}, "gap": 5.77}, "HSE06": {"top": {"ionisation_energy": 9.2, "electron_affinity": 3.59}, "bottom": {"ionisation_energy": 9.24, "electron_affinity": 3.63}, "gap": 5.61}}, "the_crystal's_edges": {"r²SCAN+rVV10": {"top": {"ionisation_energy": 8.76, "electron_affinity": 3.95}, "bottom": {"ionisation_energy": 8.8, "electron_affinity": 3.99}, "gap": 4.81}, "one-shot HSE06": {"top": {"ionisation_energy": 9.47, "electron_affinity": 3.44}, "bottom": {"ionisation_energy": 9.51, "electron_affinity": 3.48}, "gap": 6.03}, "HSE06": {"top": {"ionisation_energy": 9.55, "electron_affinity": 3.61}, "bottom": {"ionisation_energy": 9.59, "electron_affinity": 3.65}, "gap": 5.94}}, "change_in_the_crystal's_ionisation_energy_from_the_bare_film_as_the_faces'_mean": {"r²SCAN+rVV10": 0.53, "one-shot HSE06": 0.52, "HSE06": 0.59, "methods_agree_on_the_sign": "yes"}}, "r²SCAN+rVV10_structure": {"about": "Coordinations are Hoppe's effective ones, with their weighted bond lengths. An anion's charge is Bader's, with its hydrogens'. A face's anions are those down to 1.2 Å under its outer layer of cations.", "space_group_within_0.05_A": "P1", "its_cut_leaves_two_like_faces": true, "the_crystal": {"coordination": 6.7, "bond_A": 2.15, "bader_charge_e": 2.68, "anions": ["8 O on 4 cations at 2.22 Å, -1.34 e"]}, "layers_of_cations_from_the_top": {"coordination": [6.5, 6.9, 7.0, 7.0, 7.0, 7.0, 6.9, 6.5], "bond_A": [2.084, 2.154, 2.161, 2.16, 2.16, 2.161, 2.154, 2.084], "bader_charge_e": [2.71, 2.69, 2.68, 2.68, 2.68, 2.68, 2.69, 2.71]}, "spacings_between_them_A": [2.784, 2.563, 2.576, 2.58, 2.577, 2.566, 2.787], "their_changes_from_the_crystal's_percent": [7.5, -1.1, -0.6, -0.4, -0.5, -0.9, 7.6], "each_face's_anions_and_any_foreign_ones_inside": {"top": ["3 F on 2 cations at 2.10 Å, -0.74 e", "1 O on 2 cations at 1.93 Å, -1.15 e"], "bottom": ["3 F on 2 cations at 2.10 Å, -0.74 e", "1 O on 2 cations at 1.93 Å, -1.15 e"], "inside": ["2 F on 3 cations at 2.25 Å, -0.80 e"]}, "cell_A": [[5.063, 0.0, 0.0], [0.0, 5.063, 0.0], [0.0, 0.0, 34.9]], "fractional_positions": {"F": "0.7574 0.7734 0.7990; 0.8651 0.2742 0.7841; 0.3925 0.1496 0.7789; 0.1443 0.2222 0.7214; 0.7816 0.3521 0.2783; 0.8530 0.1100 0.2202; 0.7291 0.6368 0.2159; 0.2307 0.7439 0.2010", "O": "0.2508 0.6551 0.7909; 0.7915 0.7801 0.7271; 0.2817 0.7340 0.7183; 0.6603 0.3128 0.7116; 0.2506 0.2726 0.6536; 0.7188 0.7677 0.6534; 0.2137 0.7655 0.6427; 0.7573 0.2759 0.6406; 0.7379 0.7704 0.5805; 0.2275 0.2665 0.5800; 0.2367 0.7641 0.5678; 0.7276 0.2728 0.5671; 0.7324 0.7640 0.5068; 0.2323 0.2720 0.5065; 0.2303 0.7710 0.4936; 0.7346 0.2652 0.4933; 0.7326 0.7763 0.4331; 0.2322 0.2612 0.4322; 0.7320 0.2747 0.4199; 0.2329 0.7615 0.4196; 0.7234 0.7436 0.3597; 0.2361 0.2846 0.3574; 0.2288 0.7821 0.3467; 0.7335 0.2487 0.3464; 0.6929 0.8420 0.2883; 0.2648 0.2175 0.2815; 0.2210 0.7116 0.2728; 0.3491 0.2512 0.2091", "Hf": "0.0544 0.9334 0.7658; 0.9713 0.5208 0.6837; 0.9860 0.0180 0.6103; 0.9821 0.5184 0.5373; 0.9837 0.0182 0.4633; 0.9834 0.5143 0.3897; 0.9935 0.0199 0.3151; 0.0695 0.4464 0.2341", "Zr": "0.5476 0.5212 0.7623; 0.4836 0.0106 0.6848; 0.4805 0.5153 0.6114; 0.4833 0.0180 0.5367; 0.4822 0.5190 0.4629; 0.4861 0.0200 0.3888; 0.4819 0.5316 0.3163; 0.4827 0.9542 0.2377"}}, "notes_on_the_results": {"doubts": ["Any faces with which it leaves its phase are passed over, so its faces needn't be those that it has at other thicknesses.", "No barrier towards the lower film was calculated, so this one may only rest on a shoulder on the way there."]}, "run_times": ["a crystal's r²SCAN+rVV10 relaxation in VASP, with steps from PET-MAD, 6 runs (12 to 24 atoms): 246 to 776 s each on 16 vCPUs (AMD EPYC, Intel Xeon).", "a search of the faces with the learned potential PET-MAD, 5 runs (48 to 52 atoms): 179 to 413 s each on 16 vCPUs (AMD EPYC).", "a film's r²SCAN+rVV10 relaxation in VASP, with steps from PET-MAD, 12 runs (48 to 52 atoms): 983 to 2,292 s each on 16 vCPUs (AMD EPYC, Intel Xeon).", "relaxations with the learned potential PET-MAD, 5 runs (48 to 52 atoms): 49 to 77 s each on 8 vCPUs (AMD EPYC, Intel Xeon).", "a film's single points in VASP, in r²SCAN+rVV10, r²SCAN, PBEsol and the LDA, with Bader's charges by critic2, 2 runs (48 to 52 atoms): 818 to 1,045 s each on 16 vCPUs (AMD EPYC, Intel Xeon).", "a film's one-shot HSE06 single point in VASP, after one in r²SCAN+rVV10, 2 runs (48 to 52 atoms): 547 to 678 s each on 16 vCPUs (AMD EPYC).", "a film's HSE06 single point in VASP, after one in r²SCAN+rVV10, 2 runs (48 to 52 atoms): 5,378 to 5,690 s each on 32 vCPUs (AMD EPYC).", "a crystal's single points in VASP, in r²SCAN+rVV10, r²SCAN, PBEsol and the LDA, with Bader's charges by critic2 (12 atoms): 248 s on 8 vCPUs (AMD EPYC).", "a crystal's one-shot HSE06 single point in VASP, after one in r²SCAN+rVV10, 3 runs (12 atoms): 81 to 210 s each on 8 vCPUs (AMD EPYC, Intel Xeon).", "a crystal's HSE06 single point in VASP, after one in r²SCAN+rVV10 (12 atoms): 675 s on 16 vCPUs (Intel Xeon).", "a crystal's single points in VASP, in r²SCAN+rVV10, r²SCAN, PBEsol and the LDA, with Bader's charges by critic2, 2 runs (12 atoms): 173 to 322 s each on 16 vCPUs (AMD EPYC).", "a crystal's HSE06 single point in VASP, after one in r²SCAN+rVV10, 2 runs (12 atoms): 929 to 1,225 s each on 32 vCPUs (AMD EPYC).", "a molecule's r²SCAN+rVV10 relaxation in VASP, and its single points in the other functionals, 2 runs (2 to 3 atoms): 457 to 496 s each on 16 vCPUs (AMD EPYC)."]}